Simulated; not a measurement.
{"formula": "K2Mn2CrO6", "space_group": "C2", "property": "electric field gradients and quadrupole couplings", "method": {"name": "r²SCAN+U (U = 1.7 eV on Mn and 1 eV on Cr)", "program": "dft", "known_error": "In our tests on 74 crystals, none a known magnet or with a U, 83 quadrupole couplings lay typically 10% from the measured ones, but small ones can be far off, and in four salts with nearly degenerate d orbitals Fe's Mössbauer splittings were mostly 1.6 to 3 times too large."}, "notes": ["The gradients are for atoms at rest. Vzz is the tensor's principal value of largest size. A coupling is the size of eQVzz/h, for the isotope's tabulated quadrupole moment Q (Stone, IAEA, INDC(NDS)-0833, 2021). A site's number counts its element's sites in the structure's order.", "The gradients are those of the magnetic state, whose order, uneven filling of the orbitals or slight distortion can give a site a gradient or an asymmetry that the structure's symmetry forbids. Where it makes a site's atoms differ, the largest is given. An NQR line leaves out the hyperfine field of that order, which would split it.", "The remaining notes are on the crystal's structure and ground state.", "In our tests on oxides, the gap in r²SCAN with a U missed measured ones by 0.5 eV on average, and was about as often too wide as too narrow.", "r²SCAN+U can choose the wrong magnetic order, or give one to a crystal that really has none.", "With a U, an order of the d orbitals can distort a crystal far more than it really does."], "caution": "Some of these results are doubtful; see the notes after them.", "structure": {"cell": {"a": 5.244, "b": 8.754, "c": 6.425, "beta": 106.67}, "sites": [["K", "2a", 0, 0, 0], ["K", "2a", 0, 0.3381, 0], ["Mn", "2b", 0, 0.5004, 0.5], ["Mn", "2b", 0, 0.833, 0.5], ["Cr", "2b", 0, 0.1704, 0.5], ["O", "4c", 0.1974, 0.3427, 0.672], ["O", "4c", 0.2174, 0.6664, 0.6607], ["O", "4c", 0.2285, 0.9993, 0.6591]], "relaxed_in": "r²SCAN+U (U = 1.7 eV on Mn and 1 eV on Cr)", "starting_structure": "a calculated one from the Alexandria database"}, "values": {"sites": {"K1": {"Vzz_1e21_V_per_m2": -5.87, "asymmetry": 0.09, "isotope": "39K", "quadrupole_coupling_size_MHz": 8.56, "highest_NQR_line_MHz": 4.29}, "K2": {"Vzz_1e21_V_per_m2": -6.96, "asymmetry": 0.08, "isotope": "39K", "quadrupole_coupling_size_MHz": 10.1, "highest_NQR_line_MHz": 5.08}, "Mn1": {"Vzz_1e21_V_per_m2": 3.21, "asymmetry": 0.44, "Vzz_axis": "at 82° to its shortest bond (to O)", "isotope": "55Mn", "quadrupole_coupling_size_MHz": 25.6, "highest_NQR_line_MHz": 7.42}, "Mn2": {"Vzz_1e21_V_per_m2": -5.19, "asymmetry": 0.66, "Vzz_axis": "towards a neighbouring O", "isotope": "55Mn", "quadrupole_coupling_size_MHz": 41.4, "highest_NQR_line_MHz": 11.6}, "Cr": {"Vzz_1e21_V_per_m2": 2.32, "asymmetry": 0.58, "isotope": "53Cr", "quadrupole_coupling_size_MHz": 8.4, "highest_NQR_line_MHz": 4.43}, "O1": {"Vzz_1e21_V_per_m2": 5.72, "asymmetry": 0.67, "isotope": "17O", "quadrupole_coupling_size_MHz": 3.54, "highest_NQR_line_MHz": 0.989}, "O2": {"Vzz_1e21_V_per_m2": -2.77, "asymmetry": 0.51, "isotope": "17O", "quadrupole_coupling_size_MHz": 1.71, "highest_NQR_line_MHz": 0.492}, "O3": {"Vzz_1e21_V_per_m2": 4.12, "asymmetry": 0.9, "isotope": "17O", "quadrupole_coupling_size_MHz": 2.55, "highest_NQR_line_MHz": 0.685}}}, "ground_state": {"method": "r²SCAN+U", "program": "dft", "energy_above_hull_meV_per_atom": 22, "magnetic_order": "ferrimagnetic", "kind_of_order_is_decided_in_this_method": false}, "notes_on_the_results": {"notes": ["By Löwdin's projections, Mn1's d orbitals hold 4.98 electrons, and dxy + dx²−y² − (dxz + dyz)/2 − dz² is +0.01, with z along the axis of Vzz; Mn2's d orbitals hold 5.05 electrons, and dxy + dx²−y² − (dxz + dyz)/2 − dz² is −0.41, with z along the axis of Vzz. These counts move charge from anions to cations, so they compare only between sites with like neighbours, and to about 0.03 electron. A positive imbalance makes Vzz more positive, but uneven p orbitals, which aren't counted, often outweigh it.", "Where the asymmetry is near 1, Vzz's sign and axis say little.", "The remaining notes are on the crystal's structure and ground state.", "The crystal's relaxation began in space group C2/m with 11 atoms in the primitive cell, and didn't keep that symmetry.", "Against the structure on which the magnetic orders were first compared, the lowest one's relaxation shifts atoms by up to 0.10 Å.", "The electrons with a U may settle in several states, and this is the lowest that a search found in this cell."]}, "run_times": {"this_property": ["r²SCAN+U single point with electric field gradients (11 atoms, 294 k-points, spin-polarised): 78 s on 16 vCPUs (Intel Xeon).", "r²SCAN+U single point (11 atoms, 294 k-points, spin-polarised): 57 s on 16 vCPUs (Intel Xeon).", "Together these used 36 vCPU-minutes."]}}